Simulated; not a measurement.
{"formula": "La2CuZn7", "space_group": "P-4m2", "property": "optical response and colour of a metal", "method": {"name": "r²SCAN", "program": "dft", "known_error": "In our tests on 21 metals, its reflectance near 633 nm missed the measured one by 4 percentage points in the median, but by 19 to 28 in copper, TiN and AuAl₂, and in an earlier test by 38 in VN."}, "notes": ["The spectrum is that of independent particles, without local fields or spin–orbit coupling. The free electrons' damping isn't calculated, but taken as 0.1 eV. The transitions between bands are smeared by 0.1 eV, and their lifetimes, which would smooth peaks and dips, are left out.", "A reflectance is a flat surface's at normal incidence, and the colour is that of its mirror reflection in daylight. They and ε are means over polarisations. The film is free-standing and has that mean ε, and the sunlight is AM1.5G. The sphere is far smaller than the wavelength, and a value for a range is a mean over photon energy.", "r²SCAN misplaces the f levels of La, so the transitions from or to them are unreliable.", "The lowest plasmon is taken as the first energy at which ε₁ rises through zero with an ε₂ under 2, or under 5 if that zero is sharp. The strongest peak of energy loss can lie far higher. Over 8 eV ε₁ often grazes zero, so the plasmon can be many eV wide, and another zero could have counted. Its energy hasn't been tested against measurement."], "values": {"unscreened_plasma_energy_of_free_electrons_eV": 4.54, "least_unscreened_plasma_energy_over_polarisations_eV": 4.01, "polarisation_of_plasmon_and_onset": "across c", "lowest_plasmon_eV": 12.51, "interband_onset_eV": null, "reflectance_percent": {"450 nm": 60, "550 nm": 60, "633 nm": 62, "650 nm": 63}, "permittivity_at_633_nm": {"ε1": -7.4, "ε2": 14}, "interband_ε2": {"0.5 eV": 84, "0.75 eV": 57, "1 eV": 41, "1.25 eV": 30, "1.5 eV": 22, "2 eV": 14, "3 eV": 6.3, "5 eV": 7.4}, "plasmonic_quality_−ε1/ε2_at_633_nm": 0.52, "colour_CIELAB": {"L*": 82, "a*": 1, "b*": 1, "C*": 1}, "sunlight_absorbed_by_an_opaque_piece_percent": 33, "daylight_through_a_10_nm_film_percent": 28, "width_of_hyperbolic_range_eV": 0.0, "absorption_of_a_small_sphere_in_water_um2_per_um3": {"400 to 700 nm": 24, "700 to 1350 nm": 4.4}, "mean_interband_ε2_from_800_to_2500_nm": 44}, "structure": {"cell": {"a": 4.419, "c": 9.748}, "sites": [["La", "2g", 0, 0.5, 0.2456], ["Cu", "1a", 0, 0, 0], ["Zn", "1b", 0.5, 0.5, 0], ["Zn", "1c", 0.5, 0.5, 0.5], ["Zn", "1d", 0, 0, 0.5], ["Zn", "2g", 0, 0.5, 0.6301], ["Zn", "2g", 0, 0.5, 0.8813]], "relaxed_in": "r²SCAN", "starting_structure": "a calculated one from the Alexandria database"}, "ground_state": {"method": "r²SCAN", "program": "dft", "energy_above_hull_meV_per_atom": 30, "magnetic_order": "none"}, "notes_on_the_results": {"notes": ["The free electrons' plasma energy is 4.54 eV (4.8 across c and 4.0 along c). The plasmon is given for light polarised across c, where the crystal conducts best. That polarisation's ε₁ first rises through zero at 3.31 eV, but with an ε₂ of 5.5 that is too damped to count as a plasmon. The lowest zero that is sharp, or has little loss, is the plasmon at 12.51 eV.", "Up to 8 eV, the mean ε₂ of the transitions between bands has a local peak of 10 at 4.1 eV. For light polarised across c, the ε₂ of the transitions between bands is already over 1 at 0.3 eV, the lowest energy that is looked at, so no onset is given. A clear window, in which it stays under 1 just above the plasmon, is looked for only where the plasmon lies under 5 eV.", "At 633 nm, by axis, ε is −4.5 + 16i across c and −13 + 11i along c. Depending on the polarisation, it reflects 56% across c and 73% along c, a contrast of 17 points.", "Between 0.5 and 5 eV, a small sphere of it in water absorbs with its most prominent peak at 3.10 eV, where its cross-section for each volume is 57 μm² per μm³ and ε is −2.9 + 5.1i for the polarisation that absorbs most. By 5 eV that cross-section has risen further, to 74. The sphere's plasmon needs ε₁ near −3.5 and a small ε₂.", "From 3.31 eV to 4.11 eV, ε₁ is negative for one polarisation and positive for another. But to count as hyperbolic it has to be larger in size than ε₂ in both, and no such range is 0.05 eV wide. Within that stretch it comes nearest at 3.84 eV, where ε is 1.8 + 9.6i across c and −1.7 + 9.0i along c."]}, "run_times": {"this_property": ["r²SCAN single point with independent-particle optics (10 atoms, 294 k-points, 147-point k-mesh for the optics, 145 bands, k·p interpolation between the k-points): 90 s on 4 vCPUs (AMD EPYC)."]}}